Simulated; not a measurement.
{"formula": "NaBeBO3", "space_group": "P-1", "property": "orbital make-up of the electronic states", "method": {"name": "r²SCAN, with Löwdin's projections of the states", "program": "our DFT code", "known_error": "In our tests on 61 crystals, our DFT code and VASP agreed within 0.05 eV on a centre and 1 point on a share nine times in ten, but another choice of orbitals often changes a share by 10 to 60% of itself, and typically moves a centre by 0.1 eV, or by 0.3 for an early metal's d and 0.7 for a metal's p."}, "notes": ["Our DFT code projects the states on free atoms' orbitals, made orthogonal by Löwdin's method, and our own script averages over energy, so counts and shares are approximate.", "A shell's centre is the mean energy of the middle 80% of its filled states, over all its element's atoms, and its marks are the means around their 10% and 90% points. Its count includes its share of the bonds, so a formally empty shell has one too.", "What a shell has below the lowest energy that is counted, as in the 2s bands of N, O and F, is left out, so its count can be short.", "Energies are from the valence-band top, and states are counted down to −12 eV. A shell may have gaps between its marks, so its centre is a mean and needn't be a level. Weight in a distant band can pull a mark far out, and the centre too.", "The shares of the highest filled and the lowest empty state are means over any states that are degenerate with them. Those within 0.3 eV can differ, since a flatter band nearby can outweigh that state.", "The remaining notes are on the crystal's structure and ground state.", "The gap in r²SCAN is typically 20 to 30% too narrow, by our tests."], "caution": "Some of these results are doubtful; see the notes after them.", "structure": {"cell": {"a": 4.684, "b": 4.795, "c": 6.126, "alpha": 95.76, "beta": 99.69, "gamma": 118.33}, "sites": [["Na", "2i", 0.1912, 0.3957, 0.1334], ["Be", "2i", 0.009, 0.1762, 0.6474], ["B", "2i", 0.3957, 0.8435, 0.7257], ["O", "2i", 0.1529, 0.9164, 0.6295], ["O", "2i", 0.2719, 0.9259, 0.2093], ["O", "2i", 0.2928, 0.5368, 0.7587]], "relaxed_in": "r²SCAN", "starting_structure": "a calculated one from the Alexandria database"}, "values": {"filled_shells": {"B 2p": {"electrons_per_atom": 1.1, "centre_eV": -4.71, "lower_mark_eV": -6.3, "upper_mark_eV": -2.7}, "O 2p": {"electrons_per_atom": 5.0, "centre_eV": -2.97, "lower_mark_eV": -6.4, "upper_mark_eV": -0.7}}, "shares_within_0.3_eV_of_the_valence_band_top_percent": {"O 2p": 98, "the rest": 2}, "shares_within_0.3_eV_of_the_conduction_band_bottom_percent": {"O 2p": 2, "B 2p": 2, "the rest": 96}, "shares_of_the_highest_filled_state_percent": {"O 2p": 98, "the rest": 2}, "shares_of_the_lowest_empty_state_percent": {"B 2p": 2, "O 2p": 1, "the rest": 98}}, "ground_state": {"method": "r²SCAN", "program": "our DFT code", "energy_above_hull_meV_per_atom": 31, "magnetic_order": "none"}, "notes_on_the_results": {"notes": ["The rest of the states lies in shells that aren't named, such as most elements' outer s, or in no orbital, as between the atoms. At the conduction-band bottom it is so large that the named shells are a poor description. Most metals' empty p shells aren't projected on, so their neighbours' counts and shares take in part of that weight."]}, "run_times": {"this_property": ["Our DFT code, r²SCAN single point with density of states (12 atoms, 210 k-points, 1,960-point k-mesh for the density of states): 46 s on 16 vCPUs (Intel Xeon)."]}}